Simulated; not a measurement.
{"formula": "NbW4Ir5", "space_group": "P4/mmm", "property": "relaxed structure and formation energy", "method": {"name": "r²SCAN", "program": "dft", "known_error": "On alloys and other crystals with few anions or none in our tests, it missed measured formation enthalpies by 0.05 eV per atom and volumes by 1.5% on average. Its competing phases and elements may have used any of our builds. Put on one zero, their energies agreed within 0.13 meV per atom in nine of ten, but about one magnetic run in fifty ended in another state."}, "notes": ["A learned potential took the relaxation's first steps, and DFT finished it. No distortion of lower symmetry was looked for, except any that an order of spins or orbitals brings, so the crystal may be unstable against one.", "The values with spin–orbit coupling rest on a further run, with no atom moved. All the others leave it out.", "The hull is built from a list of measured and predicted phases of these elements, in the same method. Most of those were relaxed by a learned potential and then loosely by DFT, which in a few left the potential's cell as it was.", "In our tests the cohesive energies of 22 transition metals missed by 0.4 eV per atom on average, and a compound carries its elements' errors in proportion.", "The states at the Fermi level are averaged over about 0.1 eV.", "A label such as W1 counts that element's sites, in the structure's order.", "The formation energy is relative to bcc Nb, bcc W and fcc Ir.", "Our list of phases has no other structure of this formula, so none was compared."], "structure": {"cell": {"a": 2.776, "c": 19.559}, "sites": [["Nb", "1a", 0, 0, 0], ["W", "2g", 0, 0, 0.2009], ["W", "2g", 0, 0, 0.4004], ["Ir", "1d", 0.5, 0.5, 0.5], ["Ir", "2h", 0.5, 0.5, 0.1049], ["Ir", "2h", 0.5, 0.5, 0.3019]], "relaxed_in": "r²SCAN", "before_relaxation": {"source": "a calculated one from the Alexandria database", "space_group": "P4/mmm", "cell": {"a": 2.792, "c": 19.73}, "sites": [["Nb", "1a", 0, 0, 0], ["W", "2g", 0, 0, 0.201], ["W", "2g", 0, 0, 0.4005], ["Ir", "1d", 0.5, 0.5, 0.5], ["Ir", "2h", 0.5, 0.5, 0.1054], ["Ir", "2h", 0.5, 0.5, 0.302]]}}, "values": {"formation_energy_eV_per_atom": -0.352, "energy_above_hull_meV_per_atom": 43, "cohesive_energy_eV_per_atom": 7.74, "band_gap_eV": 0.0, "states_at_fermi_level_per_eV_per_atom": 0.48, "unenhanced_sommerfeld_coefficient_mJ_per_K2_per_mol_of_atoms": 1.14, "density_g_per_cm3": 19.72, "volume_Å3_per_atom": 15.07, "magnetic_order": "none", "formation_energy_with_spin_orbit_eV_per_atom": -0.344, "band_gap_with_spin_orbit_eV": 0.0, "states_at_fermi_level_with_spin_orbit_per_eV_per_atom": 0.5, "dimensions_of_bonding": 3, "is_polar": false, "nearest_neighbours_Å": {"W–Ir": 2.72, "Nb–Nb": 2.78}, "neighbours": {"Nb": "4 Nb at 2.78 Å and 8 Ir at 2.84 Å [cuboctahedron]", "W1": "8 Ir (4 at 2.72 and 4 at 2.79 Å) and 4 W at 2.78 Å [cuboctahedron]", "W2": "8 Ir (4 at 2.75 and 4 at 2.77 Å) and 4 W at 2.78 Å [cuboctahedron]", "Ir1": "8 W at 2.77 Å and 4 Ir at 2.78 Å [cuboctahedron]", "Ir2": "4 W at 2.72 Å, 4 Ir at 2.78 Å and 4 Nb at 2.84 Å [cuboctahedron]", "Ir3": "8 W (4 at 2.75 and 4 at 2.79 Å) and 4 Ir at 2.78 Å [cuboctahedron]"}, "shortest_distances_of_other_pairs_Å": {"Nb–W": 3.93}, "lowest_mixture_of_other_formulas": [{"formula": "WIr", "space_group": "Pmma", "share_of_atoms": 0.4, "formation_energy_eV_per_atom": -0.301, "structure_is_from": "the Materials Project"}, {"formula": "NbIr3", "space_group": "P6_3/mmc", "share_of_atoms": 0.4, "formation_energy_eV_per_atom": -0.687, "structure_is_by_analogy": true}, {"formula": "W", "share_of_atoms": 0.2}], "energy_above_that_mixture_meV_per_atom": 43}, "notes_on_the_results": {"notes": ["The NbIr₃ in the mixture lies 9 meV per atom below a measured form, which is in space group Pm-3m (COD 1538111).", "No lower state came from starting with parallel spins."]}, "run_times": {"relaxation_and_ground_state": ["The learned potential PET-MAD, first guess at the structure, which DFT may not use (10 atoms): 13 s on 4 vCPUs (AMD EPYC).", "r²SCAN single point, 5 runs (10 atoms): from 12 s (242 k-points, light settings) to 22 s (676 k-points) on 4 vCPUs, summing to 83 s.", "r²SCAN relaxation (10 atoms, 242 k-points, 6 steps): 39 s on 4 vCPUs (Intel Xeon).", "r²SCAN relaxation (10 atoms, 676 k-points, 4 steps): 12 s on 16 vCPUs (AMD EPYC).", "r²SCAN single point with band energies (10 atoms, 288 k-points, bands at 167 k-points): 9 s on 16 vCPUs (AMD EPYC).", "r²SCAN single point with density of states (10 atoms, 162 k-points, 1,296-point k-mesh for the density of states): 20 s on 4 vCPUs (Intel Xeon).", "r²SCAN+SOC single point with density of states (10 atoms, 162 k-points, 1,296-point k-mesh for the density of states): 21 s on 16 vCPUs (AMD EPYC).", "Together these used 22 vCPU-minutes."]}}